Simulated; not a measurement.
{"formula": "ThCuSi", "space_group": "P-6m2", "property": "magnetic ground state among collinear orders", "method": {"name": "r²SCAN", "program": "dft", "known_error": "On metals with no moment on V to Ni or in an f shell in our tests, it told rightly whether a magnet has a net moment or is an antiferromagnet in 4 of 7, gave moments to 7 of 18 that have no magnetic order, and made weak magnets' moments several times too large. Its competing phases and elements may have used any of our builds. Put on one zero, their energies agreed within 0.13 meV per atom in nine of ten, but about one magnetic run in fifty ended in another state."}, "notes": ["The moments are spins alone, and a site's is that within a sphere whose radius is about 0.4 of its atom's shortest bond.", "The values with spin–orbit coupling rest on a further run, with no atom moved and the spins started along c. All the others leave it out."], "caution": "Some of these results are doubtful; see the notes after them.", "values": {"magnetic_order": "ferromagnetic", "kind_of_order_is_decided_in_this_method": true, "net_moment_μB_per_formula_unit": 0.58, "magnetisation_T": 0.11, "site_moments_μB": {"Th": 0.17}, "spin_polarisation_at_fermi_level_percent": -34, "with_spin_orbit": {"sizes_of_spin_moments_μB": {"Th": 0.14}, "net_spin_moment_μB_per_formula_unit": 0.48}, "without_it_on_the_same_k_points": {"sizes_of_spin_moments_μB": {"Th": 0.16}, "net_spin_moment_μB_per_formula_unit": 0.56}, "list_of_orders": [{"order": "parallel spins", "energy_meV_per_magnetic_atom": 0}, {"order": "no moments", "energy_meV_per_magnetic_atom": 24}]}, "structure": {"cell": {"a": 4.104, "c": 4.153}, "sites": [["Th", "1a", 0, 0, 0], ["Cu", "1d", "1/3", "2/3", 0.5], ["Si", "1f", "2/3", "1/3", 0.5]], "relaxed_in": "r²SCAN", "starting_structure": "a calculated one from the Alexandria database"}, "ground_state": {"method": "r²SCAN", "program": "dft", "energy_above_hull_meV_per_atom": 0}, "notes_on_the_results": {"notes": ["By their coarse meshes of k-points, the list's energies can be several meV off.", "The polarisation is averaged over about 0.1 eV, and is negative since it favours the minority spin.", "DFT often gives a metal weak moments that the real one lacks, so this one's may not be real.", "This is the lowest state found from six collinear starts. The list's distances and energies, per Th, are from rougher runs with fewer k-points, on the structure relaxed from parallel spins. With the two compared states relaxed and with the full k-points, the best other state lies 24 meV per Th higher. Most of the moment lies outside the spheres of the atoms that count as magnetic, so these energies aren't couplings between those atoms' spins."]}}